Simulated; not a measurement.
{"series": "Loss of OMe from M(NtBu)(OMe)3 as a radical, in the gas", "what_changes": "the central atom, M", "about": "These values are gathered from the members' own records, and the series may have further members that aren't given here. A pair of members is compared in the methods that have both. The methods disagree on it if two put it in opposite orders, each by more than any stated margin, and it's otherwise too close to tell if one is within that margin. Signs are counted likewise. A percentage is null where the mean size is within the margin. Agreement between methods doesn't show that they're right.", "quantities": [{"quantity": "the reaction's enthalpy at 298 K, in kJ/mol", "methods_and_checks": ["Single points, in Gaussian bases, on PBE0-D3(BJ) structures, with shared vibrational and spin–orbit terms. CCSD(T) is in a triple-zeta basis, with MP2's correction to quadruple zeta. A member may never have been made. The check that follows covers only the members that are marked as within it. On 30 measured transition metals' bond enthalpies (nearly all to F, Cl or methyl, and none of them to Zr or Hf), ωB97M-V is off by a mean of 18 kJ/mol (4.8%), and passes the marks that were set beforehand."], "members": [{"member": "V(NtBu)(OMe)3", "note": "ωB97M-V's reaction energy is 41 kJ/mol below CCSD(T)'s 381 (both electronic), so the main value is unsure.", "ωB97M-V": 325.0, "PBE0-D3(BJ)": 328.7, "r²SCAN-D4": 359.0, "ωB97M(2)": 377.4, "CCSD(T)": 365.7}, {"member": "Nb(NtBu)(OMe)3", "ωB97M-V": 434.6, "PBE0-D3(BJ)": 425.7, "r²SCAN-D4": 427.2, "ωB97M(2)": 443.5, "CCSD(T)": 445.5}, {"member": "Ta(NtBu)(OMe)3", "ωB97M-V": 465.3, "PBE0-D3(BJ)": 453.6, "r²SCAN-D4": 453.4, "ωB97M(2)": 473.4, "CCSD(T)": 478.1}], "agreement": {"margin": 4.0, "all methods": {"on_each_member's_sign": {"agree": 3, "disagree": 0}, "on_each_pair's_order": {"agree": 3, "disagree": 0}}, "PBE0-D3(BJ) against ωB97M-V": {"on_each_member's_sign": {"agree": 3, "disagree": 0}, "on_each_pair's_order": {"agree": 3, "disagree": 0}, "mean_difference": -5.63, "mean_absolute_difference_as_percent_of_the_mean_size": 2.0, "mean_absolute_difference_in_changes_between_members_as_percent_of_their_mean_size": 11.0}, "r²SCAN-D4 against ωB97M-V": {"on_each_member's_sign": {"agree": 3, "disagree": 0}, "on_each_pair's_order": {"agree": 3, "disagree": 0}, "mean_difference": 4.9, "mean_absolute_difference_as_percent_of_the_mean_size": 4.4, "mean_absolute_difference_in_changes_between_members_as_percent_of_their_mean_size": 32.7}, "ωB97M(2) against ωB97M-V": {"on_each_member's_sign": {"agree": 3, "disagree": 0}, "on_each_pair's_order": {"agree": 3, "disagree": 0}, "mean_difference": 23.1, "mean_absolute_difference_as_percent_of_the_mean_size": 5.7, "mean_absolute_difference_in_changes_between_members_as_percent_of_their_mean_size": 31.6}, "CCSD(T) against ωB97M-V": {"on_each_member's_sign": {"agree": 3, "disagree": 0}, "on_each_pair's_order": {"agree": 3, "disagree": 0}, "mean_difference": 21.5, "mean_absolute_difference_as_percent_of_the_mean_size": 5.3, "mean_absolute_difference_in_changes_between_members_as_percent_of_their_mean_size": 21.2}}}, {"quantity": "the length of the bond that breaks, in Å", "methods_and_checks": ["Relaxed in PBE0-D3(BJ), in the DFT code. On 33 measured gas-phase bond lengths, PBE0-D3(BJ) is off by a mean of 0.009 Å (0.5%), and passes the marks that were set beforehand."], "members": [{"member": "V(NtBu)(OMe)3", "PBE0-D3(BJ)": 1.769}, {"member": "Nb(NtBu)(OMe)3", "PBE0-D3(BJ)": 1.898}, {"member": "Ta(NtBu)(OMe)3", "PBE0-D3(BJ)": 1.895}]}]}